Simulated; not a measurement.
{"what": "The passage of one Li atom through monolayer 1H-WSe₂ with one W vacancy.", "series": ["Metals through monolayer 1H-WSe₂ with one W vacancy (the metal changes)", "Li through openings in monolayer 1H-WSe₂ (the opening changes)", "Li through sheets with one metal vacancy (the sheet changes)"], "method": "Plane-wave PAW DFT in our DFT code, with a smooth cutoff about 450 eV, Gaussian smearing of 0.01 eV, a dipole correction and a search for lower electronic states at each minimum and top. Structures, and every value that names no other method, are from r²SCAN+rVV10 on Γ alone, at its own lattice constant. The values of HSE06+rVV10, rev-vdW-DF2, RPBE are single points at those structures, and not their own minima or saddles. HSE06's rVV10 has our DFT code's own fitted damping. RPBE has no dispersion. VASP 6.6.1 repeated r²SCAN+rVV10's single points with its own PAW datasets, at 600 eV. Each value under energies includes the change that r²SCAN+rVV10 gave on a Γ-centred 3×3 k-mesh. The periodic cell is neutral, with one guest, and the sheet free-standing, with no substrate, metal film or field. Energies are static, with no zero-point or thermal terms, and with collinear spin and no spin–orbit coupling.", "search": "The learned potential PET-MAD-S 1.6 proposed the structures: it dropped the atom on up to ten spots of each face (or of one, where they're alike) and put it at 16 random places in the sheet, all within 2.5 Å of the defect's middle, and relaxed 2 ways through, of which 1 had its minima relaxed in DFT. The minima and tops given here were then relaxed in r²SCAN+rVV10, with every atom free and the cell fixed, the tops by a climbing elastic band. The atom was also dropped into the widest channel in r²SCAN+rVV10 itself. The path is the lowest over all those hops, which may be joined through copies by symmetry. Hops that looked far lower than the highest weren't climbed. No path was tried on which the atom stays behind in place of one of the sheet's, so a lower route may exist.", "lab_check": "The barriers are unchecked, as we found no measured one for a metal's passage through a known opening. Against related measurements, mostly on supported sheets or bulk crystals, r²SCAN+rVV10 missed two of our marks. Taking a top under the free atom's energy plus 0.3 eV as passable, it gave 4 of 5 reported outcomes (3 of them inferred with DFT's help), but not the only one that was blocked, Au at bilayer silica. For K on graphene it gave a binding 46% (0.46 eV) stronger, and a height just over 7% lower, than those on graphite, against marks of 25% and 7%. It met our marks on 6 bond lengths in graphene's holes (1.2% off on average; 4 are EXAFS fits of N-doped carbon powders) and on adatoms' sites and magnetism (5 of 6 right, but not Co's site).", "known_errors": "The search can miss a lower path or minimum. A second one, with other random starts and twice the effort, moved 5 of 58 random cases' barriers by over 0.1 eV: one down by 0.4 eV (53%), and four up by 8 to 14%. Another learned potential led DFT to a barrier over 0.1 eV lower in 2 of 27 (by 4 to 5%), and to such a deeper minimum in 1 of 28 (by 7% of its binding). Cells about twice as large moved 10 barriers by 0.05 eV on average (1.5% of their mean, but 45% of the smallest), and their binding energies by up to 7%, though the cases that depend most on the k-mesh weren't among them. In 4 cases VASP, on the same structures, differed by up to 0.02 eV in the barrier (at most 8%) and up to 0.13 eV in the binding energy (29% of that one).", "definitions": "A minimum counts if the guest has pulled none of the sheet's atoms from its place and lies within 3.3 Å of the defect's axis, or else only where no other was found. A landing is the lowest such one that an atom dropped from that side relaxed into, which can lie within the sheet, or at which the proposed paths stopped at over 2.2 Å from the middle on that side, if the way from there has the same top. A barrier is the path's top over that landing, so it leaves out the energy to get away again afterwards. The binding energy is the free atom's and the empty sheet's, less that of the deepest minimum that counts, which needn't lie on the path. A height is over the sheet's middle plane, as that lies about the atom. The solid metal is bcc Li.", "empty_sheet": {"cell": "W26Se54", "unstrained_lattice_constant_A": 3.299, "faces_are_alike": false, "widest_straight_channel_radius_to_the_nuclei_A": 1.87, "cell_moment_muB": {"r²SCAN+rVV10": 0.0, "HSE06+rVV10": 0.0, "rev-vdW-DF2": 0.0, "RPBE": 0.0, "r²SCAN+rVV10 in VASP": 0.0}, "highest_filled_and_lowest_empty_level_from_the_upper_vacuum_eV": {"r²SCAN+rVV10": [-5.15, -4.73], "HSE06+rVV10": [-5.41, -4.64]}, "about": "This is the lowest form that was found from starts near the plain cut. One whose atoms have hopped to other sites could be lower.", "largest_move_as_the_opening_relaxed_A": 0.28}, "free_atom_moment_muB": {"r²SCAN+rVV10": 1.0, "HSE06+rVV10": 1.0, "rev-vdW-DF2": 1.0, "RPBE": 1.0, "r²SCAN+rVV10 in VASP": 1.0}, "outcome": "A trap lies on the path, out of which the atom has to climb about 1.0 eV in r²SCAN+rVV10, more than the barrier from above. On the way from below the atom meets a trap, out of which it has to climb about 1.0 eV in r²SCAN+rVV10, more than the barrier from that side. A negative barrier means that those single points put the top's structure under the landing's, so that they show no barrier at that structure. In r²SCAN+rVV10 the opening holds the atom 2.9 eV more tightly than the perfect sheet does, so getting away costs more than passing.", "energies": {"barrier_from_above_eV": {"r²SCAN+rVV10": 0.02, "HSE06+rVV10": -0.03, "rev-vdW-DF2": 0.04, "RPBE": 0.03, "r²SCAN+rVV10 in VASP": 0.03}, "barrier_from_below_eV": {"r²SCAN+rVV10": 0.02, "HSE06+rVV10": -0.03, "rev-vdW-DF2": 0.04, "RPBE": 0.03, "r²SCAN+rVV10 in VASP": 0.03}, "binding_energy_eV": {"r²SCAN+rVV10": 4.09, "HSE06+rVV10": 4.3, "rev-vdW-DF2": 3.78, "RPBE": 3.56, "r²SCAN+rVV10 in VASP": 4.09}, "top_over_the_free_atom_eV": {"r²SCAN+rVV10": -3.14, "HSE06+rVV10": -3.34, "rev-vdW-DF2": -2.83, "RPBE": -2.57, "r²SCAN+rVV10 in VASP": -3.14}, "top_over_the_deepest_minimum_eV": {"r²SCAN+rVV10": 0.95, "HSE06+rVV10": 0.96, "rev-vdW-DF2": 0.94, "RPBE": 0.99, "r²SCAN+rVV10 in VASP": 0.96}, "deepest_minimum_over_the_solid_metal_eV": {"r²SCAN+rVV10": -2.47}, "top_over_the_solid_metal_eV": {"r²SCAN+rVV10": -1.52}, "deepest_minimum_over_an_adatom_on_the_perfect_sheet_eV": {"r²SCAN+rVV10": -2.89, "HSE06+rVV10": -3.12, "rev-vdW-DF2": -2.75, "RPBE": -2.88}, "top_over_an_adatom_on_the_perfect_sheet_eV": {"r²SCAN+rVV10": -1.94, "HSE06+rVV10": -2.16, "rev-vdW-DF2": -1.81, "RPBE": -1.89}}, "agreement": {"barrier_from_above": "The 4 functionals span 0.07 eV, and differ in sign.", "binding_energy": "The 4 functionals span 0.74 eV (18% of r²SCAN+rVV10's value), and agree on the sign.", "top_over_the_free_atom": "The 4 functionals span 0.77 eV (25% of r²SCAN+rVV10's value), and agree on the sign."}, "landing_from_above": {"height_A": 2.74, "nearest_neighbours_A": {"Se": [2.38, 2.38, 2.4]}, "guest_hirshfeld_moment_muB": 0.0, "guest_bader_charge_e": 0.89, "largest_move_of_a_sheet_atom_A": 0.51, "cell_moment_muB": {"r²SCAN+rVV10": 1.0, "HSE06+rVV10": 1.0, "rev-vdW-DF2": 1.0, "RPBE": 1.0, "r²SCAN+rVV10 in VASP": 1.0}, "highest_filled_and_lowest_empty_level_from_the_upper_vacuum_eV": {"r²SCAN+rVV10": [-4.81, -4.43], "HSE06+rVV10": [-5.06, -4.32]}}, "landing_from_below": {"height_A": -2.74, "nearest_neighbours_A": {"Se": [2.38, 2.38, 2.41]}, "guest_hirshfeld_moment_muB": 0.0, "guest_bader_charge_e": 0.89, "largest_move_of_a_sheet_atom_A": 0.65, "cell_moment_muB": {"r²SCAN+rVV10": 1.0, "HSE06+rVV10": 1.0, "rev-vdW-DF2": 1.0, "RPBE": 1.0, "r²SCAN+rVV10 in VASP": 1.0}, "highest_filled_and_lowest_empty_level_from_the_upper_vacuum_eV": {"r²SCAN+rVV10": [-5.04, -4.66], "HSE06+rVV10": [-5.28, -4.54]}}, "deepest_minimum": {"height_A": -0.0, "nearest_neighbours_A": {"Se": [2.6, 2.6, 2.6, 2.6, 2.62, 2.63]}, "guest_hirshfeld_moment_muB": 0.01, "guest_bader_charge_e": 0.88, "largest_move_of_a_sheet_atom_A": 0.32, "cell_moment_muB": {"r²SCAN+rVV10": 1.0, "HSE06+rVV10": 1.0, "rev-vdW-DF2": 1.0, "RPBE": 1.0, "r²SCAN+rVV10 in VASP": 1.0}, "highest_filled_and_lowest_empty_level_from_the_upper_vacuum_eV": {"r²SCAN+rVV10": [-5.09, -4.8], "HSE06+rVV10": [-5.32, -4.71]}}, "top_of_the_path": {"height_A": 2.18, "nearest_neighbours_A": {"Se": [2.3, 2.3, 2.31]}, "guest_hirshfeld_moment_muB": 0.0, "guest_bader_charge_e": 0.87, "largest_move_of_a_sheet_atom_A": 0.58, "cell_moment_muB": {"r²SCAN+rVV10": 1.0, "HSE06+rVV10": 1.0, "rev-vdW-DF2": 1.0, "RPBE": 1.0, "r²SCAN+rVV10 in VASP": 1.0}, "highest_filled_and_lowest_empty_level_from_the_upper_vacuum_eV": {"r²SCAN+rVV10": [-4.93, -4.56], "HSE06+rVV10": [-5.17, -4.45]}, "energy_of_bending_the_sheet_alone_eV": 0.52}, "path": {"about": "From above to below, in r²SCAN+rVV10, without the finer mesh. Energies count from the landing from above, and the images' include the smearing's entropy.", "steps": [{"minimum_eV": 0.0, "height_A": 2.74, "nearest_neighbours_A": {"Se": [2.38, 2.38, 2.4]}}, {"hop": "climbed", "top_eV": 0.02, "images_height_A": [2.74, 2.18, 1.43, 0.83, 0.29, -0.0], "images_eV": [0.0, 0.02, -0.14, -0.53, -0.86, -0.95], "images_cell_moment_muB": [1.0, 1.0, 1.0, 1.0, 1.0, 1.0]}, {"minimum_eV": -0.95, "height_A": -0.0, "nearest_neighbours_A": {"Se": [2.6, 2.6, 2.6, 2.6, 2.62, 2.63]}}, {"hop": "climbed", "top_eV": 0.02, "images_height_A": [-0.0, -0.31, -0.85, -1.46, -2.18, -2.74], "images_eV": [-0.95, -0.83, -0.52, -0.13, 0.02, 0.0], "images_cell_moment_muB": [1.0, 1.0, 1.0, 1.0, 1.0, 1.0]}, {"minimum_eV": 0.0, "height_A": -2.74, "nearest_neighbours_A": {"Se": [2.38, 2.38, 2.41]}}], "crosses_this_far_from_the_axis_A": 0.0}, "structures": {"about": "Cartesian positions in Å, from r²SCAN+rVV10, of the guest and of 24 of the sheet's atoms about its way.", "cell": [[14.846, 8.572, 0.0], [-14.846, 8.572, 0.0], [0.0, 0.0, 17.0]], "empty": ["W 3.34 -0.06 0.00", "Se -3.28 1.87 1.69", "Se -3.23 1.89 -1.60", "Se 1.62 -0.92 1.52", "Se 1.77 -1.02 -1.77", "W -1.61 2.90 0.11", "Se 0.00 2.09 1.87", "Se 0.00 1.78 -1.42", "Se -1.64 4.77 -1.61", "W 1.61 2.90 0.11", "Se 3.28 1.87 1.69", "Se 3.23 1.90 -1.60", "Se 1.64 4.77 -1.61", "W -1.73 -2.85 -0.11", "Se 0.00 -3.72 1.54", "Se 0.00 -3.79 -1.74", "W 1.73 -2.85 -0.12", "Se 3.31 -3.81 1.62", "Se -3.31 -3.81 1.62", "Se -4.99 -0.98 1.66", "Se -4.99 -0.96 -1.69", "W -3.34 -0.06 0.00", "Se -1.63 -0.92 1.52", "Se -1.76 -1.02 -1.76"], "landing_from_above": ["Li -0.02 0.01 2.83", "W 3.38 -0.07 -0.10", "Se -3.33 1.92 1.77", "Se -3.24 1.87 -1.55", "Se 1.69 -0.98 1.46", "Se 1.82 -1.05 -1.81", "W -1.67 2.92 0.14", "Se 0.00 2.21 1.90", "Se 0.01 1.79 -1.36", "Se -1.64 4.74 -1.61", "W 1.61 2.95 0.05", "Se 3.27 1.84 1.61", "Se 3.23 1.90 -1.67", "Se 1.64 4.80 -1.66", "W -1.75 -2.87 0.05", "Se 0.04 -3.76 1.61", "Se -0.03 -3.75 -1.67", "W 1.75 -2.89 -0.10", "Se 3.35 -3.84 1.60", "Se -3.37 -3.88 1.70", "Se -5.06 -0.99 1.72", "Se -4.93 -0.95 -1.61", "W -3.36 -0.02 0.14", "Se -1.91 -1.11 1.90", "Se -1.54 -0.90 -1.36"], "landing_from_below": ["Li 0.02 0.01 -2.83", "W 3.36 -0.02 -0.14", "Se -3.23 1.90 1.67", "Se -3.27 1.84 -1.61", "Se 1.55 -0.91 1.36", "Se 1.91 -1.11 -1.90", "W -1.61 2.95 -0.05", "Se -0.01 1.79 1.35", "Se 0.00 2.21 -1.91", "Se -1.68 4.86 -1.70", "W 1.67 2.92 -0.15", "Se 3.24 1.87 1.55", "Se 3.33 1.92 -1.77", "Se 1.67 4.88 -1.72", "W -1.75 -2.89 0.10", "Se 0.03 -3.75 1.67", "Se -0.04 -3.76 -1.61", "W 1.75 -2.87 -0.05", "Se 3.34 -3.82 1.66", "Se -3.37 -3.87 1.75", "Se -5.03 -0.98 1.75", "Se -5.00 -0.98 -1.60", "W -3.38 -0.07 0.10", "Se -1.82 -1.05 1.81", "Se -1.70 -0.98 -1.47"], "deepest_minimum": ["Li 0.02 -0.01 0.00", "W 3.39 -0.08 0.00", "Se -3.29 1.90 1.66", "Se -3.29 1.90 -1.66", "Se 1.78 -1.03 1.67", "Se 1.77 -1.03 -1.67", "W -1.66 2.92 0.00", "Se -0.01 1.99 1.66", "Se -0.01 1.99 -1.66", "Se -1.66 4.81 -1.67", "W 1.59 2.95 0.00", "Se 3.25 1.87 1.63", "Se 3.25 1.87 -1.63", "Se 1.65 4.82 -1.68", "W -1.76 -2.86 0.00", "Se 0.00 -3.75 1.63", "Se 0.00 -3.75 -1.63", "W 1.77 -2.89 0.00", "Se 3.37 -3.86 1.68", "Se -3.35 -3.84 1.68", "Se -5.00 -0.97 1.67", "Se -5.00 -0.97 -1.67", "W -3.36 -0.02 0.00", "Se -1.73 -0.99 1.66", "Se -1.73 -0.99 -1.66"], "top_of_the_path": ["Li -0.03 0.02 2.32", "W 3.39 -0.07 -0.03", "Se -3.33 1.92 1.75", "Se -3.24 1.87 -1.56", "Se 1.89 -1.09 1.69", "Se 1.76 -1.02 -1.65", "W -1.67 2.94 0.13", "Se 0.00 2.29 1.91", "Se 0.00 1.82 -1.36", "Se -1.64 4.75 -1.63", "W 1.61 2.96 0.06", "Se 3.28 1.86 1.64", "Se 3.22 1.88 -1.63", "Se 1.64 4.79 -1.67", "W -1.76 -2.88 0.06", "Se 0.02 -3.77 1.64", "Se -0.02 -3.73 -1.63", "W 1.76 -2.90 -0.03", "Se 3.38 -3.88 1.63", "Se -3.39 -3.90 1.69", "Se -5.08 -0.99 1.70", "Se -4.94 -0.95 -1.63", "W -3.38 -0.02 0.13", "Se -1.98 -1.14 1.91", "Se -1.57 -0.91 -1.36"]}, "run_times": ["relaxation with r²SCAN+rVV10 in our DFT code (3 atoms): 8 s on 8 vCPUs (AMD EPYC).", "starting structures, relaxed by the learned potential PET-MAD-S 1.6 (80 atoms): 45 s on 4 vCPUs (AMD EPYC).", "r²SCAN+rVV10 relaxations in our DFT code, with searches for lower electronic states, 31 runs (80 to 81 atoms): 159 to 1,409 s each on 16 vCPUs (AMD EPYC, Intel Xeon).", "a search for resting places and paths, by the learned potential PET-MAD-S 1.6 (81 atoms): 326 s on 8 vCPUs (AMD EPYC).", "r²SCAN+rVV10 climbing elastic band in our DFT code, with a search for lower electronic states at its top, 2 runs (81 atoms): 885 to 1,387 s each on 16 vCPUs (AMD EPYC).", "single points in our DFT code, with searches for lower electronic states, by r²SCAN+rVV10, rev-vdW-DF2, RPBE, 6 runs (1 to 81 atoms): 48 to 1,306 s each on 16 vCPUs (AMD EPYC).", "HSE06+rVV10 single point in our DFT code, started from r²SCAN+rVV10's, with searches for lower electronic states, 6 runs (1 to 81 atoms): 12 to 52 s each on one H200.", "single points in our DFT code, with searches for lower electronic states, by r²SCAN+rVV10 (80 atoms): 235 s on 16 vCPUs (AMD EPYC).", "r²SCAN+rVV10 relaxation of the solid metal in our DFT code (1 atoms): 15 s on 8 vCPUs (AMD EPYC)."]}